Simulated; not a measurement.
{"property": "how strain changes a point defect's energies", "host": "bcc W", "formula": "W", "defect": "Sb on a site of W", "symbol": "Sb_W", "method": "Plane-wave PAW DFT, in a supercell of 128 sites with 6×6×6 k-points, Methfessel–Paxton smearing of 0.2 eV and the defect's own symmetry, at 0 K and without vibrations, dispersion or spin–orbit coupling. It started on that site and was rattled and relaxed, and no other site was searched. PBEsol relaxed the atoms to 0.005 eV/Å without strain, and to 0.01 at each strain of the series. r²SCAN and RPBE each moved the atoms again, without strain. Each method has its own lattice and elastic constants, and its cutoff's middle is 390 eV in PBEsol, 450 eV in r²SCAN and 390 eV in RPBE. Each relaxed cell was searched for lower electronic states of that symmetry. A strained one starts from the unstrained structure and magnetic order, so another form may come lower under strain. Dipoles come from the stress less the perfect supercell's, averaged over the defect's own symmetry.", "known_error": "On about 4×4×4 k-points the main method (PBEsol, or RPBE in Fe, Co and Ni) missed 63 measured volumes of solutes and vacancies in elemental metals by just over 25% of their mean size on average, with every clear sign right, which narrowly fails a mark that was set beforehand. It was worst in iron and for both vacancies that were checked, whose contractions came out about twice the measured ones. No compound was checked. The series' departures from straight lines depend on the k-mesh, and are unsure.", "definitions": "Strain and stress are positive in tension. The conventional cell's a lies along x and its b in the plane of x and y, and tensors are listed as xx, yy, zz, yz, xz and xy. The elastic dipole is minus the formation energy's slope in the strain, with the atoms' chemical potentials fixed. The relaxation volume is that energy's slope in the pressure, where 1 Å³ is 6.24 meV/GPa. It's the crystal's change of volume at a fixed number of sites. An atom's listed neighbours are only its nearest, and may leave out bonds that are over about a tenth longer. Under biaxial strain the crystal is a film on the named plane with a free face, and under uniaxial stress a bar along the named direction with free sides, both by linear elasticity.", "notes": [], "host_crystal": {"space_group": "Im-3m", "a_b_c_Å": {"PBEsol": [3.154, 3.154, 3.154], "r²SCAN": [3.169, 3.169, 3.169], "RPBE": [3.197, 3.197, 3.197]}, "volume_per_atom_Å3": {"PBEsol": 15.69, "r²SCAN": 15.91, "RPBE": 16.34}, "bulk_modulus_GPa": {"PBEsol": 322, "r²SCAN": 319, "RPBE": 293}, "elastic_constants_in_PBEsol_GPa": {"C11": 549, "C12": 209, "C44": 149}}, "structure_in_PBEsol": {"point_group_within_0.04_Å": "m-3m", "in_words": "One Sb has 8 W at 2.79 Å, and lies on a site of W, which in the perfect crystal has 8 neighbours at a mean 2.73 Å.", "nearest_atoms_Å": ["Sb 0.00 0.00 0.00", "W 1.61 1.61 -1.61", "W -1.61 -1.61 1.61", "W -1.61 -1.61 -1.61", "W -1.61 1.61 -1.61", "W 1.61 1.61 1.61", "W 1.61 -1.61 -1.61", "W 1.61 -1.61 1.61", "W -1.61 1.61 1.61"]}, "Bader_charges_and_volumes_in_PBEsol": "Sb -0.23 e and 17.5 Å³", "elastic_dipole_eV": {"PBEsol": [6.8, 6.8, 6.8, 0.0, 0.0, 0.0], "r²SCAN": [6.9, 6.9, 6.9, 0.0, 0.0, 0.0], "RPBE": [7.0, 7.0, 7.0, 0.0, 0.0, 0.0]}, "relaxation_volume_Å3": {"PBEsol": 3.4, "r²SCAN": 3.5, "RPBE": 3.8}, "slopes_of_the_formation_energy": {"meV_per_%_of_biaxial_strain": {"(1 1 0)": {"PBEsol": -79, "r²SCAN": -83, "RPBE": -83}}, "meV_per_%_of_strain_under_uniaxial_stress": {"[1 0 0]": {"PBEsol": -30, "r²SCAN": -32, "RPBE": -32}}}, "agreement_of_the_methods": "Each of the defect's volumes and slopes has 3 methods. Of the 3 that aren't close to zero, they agree on every sign, and their range is a median 6% of the largest size. With PBEsol on 8×8×8 k-points, the relaxation volume of the defect is 3.5 Å³ against 3.4, which differs by 1% of the host's volume per atom. Its dipole's components change by up to 0.2 eV and its principal values by 0.2, of at most 6.8.", "series_in_PBEsol": {"hydrostatic_pressure": {"volume_change_%": [-1.5, 0.0, 1.5], "pressure_GPa": [5.0, 0.0, -4.67], "defect": {"change_in_formation_energy_meV": [100, 0, -103], "mean_distance_from_Sb_to_its_8_nearest_W_Å": [2.773, 2.789, 2.805]}}, "biaxial_strain_on_(1 1 0)": {"strain_%": [-2.0, -1.0, 0.0, 1.0, 2.0], "stress_GPa": [-12.59, -5.97, 0.0, 5.35, 10.14], "volume_change_per_unit_strain": 1.17, "defect": {"change_in_formation_energy_meV": [134, 71, 0, -87, -185], "mean_distance_from_Sb_to_its_8_nearest_W_Å": [2.764, 2.776, 2.789, 2.802, 2.815]}}, "uniaxial_stress_along_[1 0 0]": {"strain_%": [-1.0, 0.0, 1.0], "stress_GPa": [-4.45, 0.0, 4.21], "volume_change_per_unit_strain": 0.45, "defect": {"change_in_formation_energy_meV": [20, 0, -40], "mean_distance_from_Sb_to_its_8_nearest_W_Å": [2.784, 2.789, 2.794]}}}, "run_times": ["PBEsol relaxation, in the DFT code (128 atoms): 114 s on 32 vCPUs (Intel Xeon).", "PBEsol relaxation and search for lower states of the perfect supercell, in the DFT code, 2 runs (128 atoms): 66 to 167 s each on 32 vCPUs (AMD EPYC, Intel Xeon).", "PBEsol relaxation and search for lower states, in the DFT code, 2 runs (128 atoms): 378 to 469 s each on 32 vCPUs (AMD EPYC 9755).", "PBEsol relaxations and searches for lower states under strain of the perfect supercell, in the DFT code, 3 runs (128 atoms): 230 to 774 s each on 32 vCPUs (AMD EPYC).", "PBEsol relaxations and searches for lower states under strain, in the DFT code, 3 runs (128 atoms): 1,038 to 2,456 s each on 32 vCPUs (AMD EPYC, Intel Xeon).", "r²SCAN relaxation and search for lower states of the perfect supercell, in the DFT code (128 atoms): 96 s on 32 vCPUs (AMD EPYC).", "r²SCAN relaxation and search for lower states, in the DFT code (128 atoms): 2,607 s on 32 vCPUs (Intel Xeon).", "RPBE relaxation and search for lower states of the perfect supercell, in the DFT code (128 atoms): 68 s on 32 vCPUs (AMD EPYC).", "RPBE relaxation and search for lower states, in the DFT code (128 atoms): 316 s on 32 vCPUs (Intel Xeon)."]}